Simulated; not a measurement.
{"formula": "La4As3S", "space_group": "Cmmm", "property": "plasma frequency and Fermi velocity", "method": {"name": "r²SCAN+rVV10", "program": "The DFT code and BoltzTraP2 26.3.1", "known_error": "In our tests on 28 metals, its plasma frequencies missed the measured ones by 13% in the median and were mostly too high, most of all in the magnets Fe and FeSn, at 1.7 and 2.6 times the measured."}, "notes": ["BoltzTraP2 interpolated the bands from 413 irreducible k-points. The sums over the Fermi surface are at 300 K, without spin–orbit coupling. The plasma frequency is Drude's, unscreened. All electrons are taken to have one mean free path λ, which isn't calculated. Correlations that make electrons heavier are left out."], "values": {"plasma_frequency_eV": 3.35, "rms_fermi_velocity_1e5_m_per_s": 6.87, "resistivity_times_mean_free_path_1e-16_ohm_m2": 30.3, "lowest_plasma_frequency_eV": 3.33, "highest_plasma_frequency_eV": 3.38, "resistivity_times_mean_free_path_along_best_axis_1e-16_ohm_m2": 29.7, "resistivity_times_mean_free_path_along_worst_axis_1e-16_ohm_m2": 31.2}, "structure": {"cell": {"a": 8.624, "b": 12.204, "c": 4.316}, "sites": [["La", "4g", 0.2504, 0, 0], ["La", "4j", 0, 0.2498, 0.5], ["As", "2c", 0.5, 0, 0.5], ["As", "4e", 0.25, 0.25, 0], ["S", "2d", 0, 0, 0.5]], "relaxed_in": "r²SCAN+rVV10", "starting_structure": "a calculated one from the Alexandria database"}, "ground_state": {"method": "r²SCAN+rVV10", "program": "dft", "energy_above_hull_meV_per_atom": 3, "magnetic_order": "none"}, "notes_on_the_results": {"notes": ["The plasma frequency is 3.38 eV along c, 3.34 along a and 3.33 along b, with a root mean square of 3.35. On their own k-mesh, these sums have 0.26 states per eV and atom at the Fermi level.", "The resistivity times λ is 29.7 × 10⁻¹⁶ Ω m² along c, 29.9 along a and 31.2 along b, with a harmonic mean of 30.3."]}, "run_times": {"this_property": ["r²SCAN+rVV10 single point with band energies, 5 runs (8 atoms, 224 k-points): from 9 s (bands at 64 k-points) to 16 s (bands at 320 k-points) on 16 vCPUs (AMD EPYC), summing to 66 s.", "BoltzTraP2, band interpolation and Boltzmann transport, 3 runs (8 atoms, 2 bands): from 2 s (64 irreducible k-points) to 3 s (413 irreducible k-points) on 4 vCPUs (Intel Xeon), summing to 8 s.", "Together these used 18 vCPU-minutes."]}}